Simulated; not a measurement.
{"formula": "ErRhSi", "space_group": "Pnma", "property": "relaxed structure and formation energy", "method": {"name": "r²SCAN", "program": "our DFT code", "known_error": "On compounds of trivalent lanthanides with 4f in the core in our tests, it missed measured volumes by 1.5% and five formation enthalpies by 0.1 eV per atom on average. Its competing phases and elements may have used one too. Put on one zero, their energies agreed within 0.13 meV per atom in nine of ten, but about one magnetic run in fifty ended in another state."}, "notes": ["A learned potential took the relaxation's first steps, and DFT finished it. No distortion of lower symmetry was looked for, except any that an order of spins or orbitals brings, so the crystal may be unstable against one.", "The hull is built from a list of measured and predicted phases of these elements, in the same method. Most of those were relaxed by a learned potential and then loosely by DFT, which in a few left the potential's cell as it was.", "The states at the Fermi level are averaged over about 0.1 eV.", "The formation energy is relative to hcp Er (taken without spin, though weak 5d moments would lower it by about 20 meV per atom), fcc Rh and diamond Si.", "Er is calculated as trivalent, with its 4f electrons held in the core, so their moment and levels are left out. Its PAW file is pslibrary's, regenerated with an added f projector that was set by agreement with VASP.", "Holding 4f in the core leaves false steps in formation energy from one lanthanide to the next. The energy above the hull mostly cancels these steps. A frozen 4f shell overstates the lanthanides' contraction. In our r²SCAN tests against measured cells, insulators' volumes were typically 2% too large with Pr or Nd and 1 to 2% too small with Dy to Tm, against 0.5% too large with Y, La or Lu."], "values": {"formation_energy_eV_per_atom": -1.154, "energy_above_hull_meV_per_atom": 0, "band_gap_eV": 0.0, "states_at_fermi_level_per_eV_per_atom": 0.39, "unenhanced_sommerfeld_coefficient_mJ_per_K2_per_mol_of_atoms": 0.93, "density_g_per_cm3": 9.44, "volume_Å3_per_atom": 17.49, "magnetic_order_without_4f_moments": "none", "dimensions_of_bonding": 3, "is_polar": false, "nearest_neighbours_Å": {"Rh–Si": 2.45, "Er–Si": 2.93}, "neighbours": {"Er": "5 Si (2 at 2.93, 1 at 2.96 and 2 at 2.97 Å), 6 Rh at 2.94 to 3.29 Å and 4 Er (2 at 3.50 and 2 at 3.51 Å) [1 more Si at 3.34 Å]", "Rh": "4 Si (1 at 2.45, 2 at 2.48 and 1 at 2.59 Å), 6 Er at 2.94 to 3.29 Å and 2 Rh at 3.12 Å", "Si": "4 Rh (1 at 2.45, 2 at 2.48 and 1 at 2.59 Å) and 5 Er (2 at 2.93, 1 at 2.96 and 2 at 2.97 Å) [1 more Er at 3.34 Å]"}, "shortest_distances_of_other_pairs_Å": {"Si–Si": 3.82}, "lowest_mixture_of_other_formulas": [{"formula": "Er4Rh4Si3", "space_group": "C2/c", "share_of_atoms": 0.458, "formation_energy_eV_per_atom": -1.138, "structure_is_by_analogy": true}, {"formula": "Er3Rh2Si3", "space_group": "Cmcm", "share_of_atoms": 0.333, "formation_energy_eV_per_atom": -1.091, "structure_is_by_analogy": true}, {"formula": "ErRh2Si2", "space_group": "I4/mmm", "share_of_atoms": 0.208, "formation_energy_eV_per_atom": -1.195, "structure_is_from": "the Materials Project"}], "energy_above_that_mixture_meV_per_atom": -19}, "structure": {"cell": {"a": 6.812, "b": 4.203, "c": 7.331}, "sites": [["Er", "4c", 0.0002, 0.25, 0.1911], ["Rh", "4c", 0.3468, 0.25, 0.9323], ["Si", "4c", 0.2049, 0.25, 0.6052]], "relaxed_in": "r²SCAN", "before_relaxation": {"source": "a calculated one from the Materials Project", "space_group": "Pnma", "cell": {"a": 6.82, "b": 4.206, "c": 7.329}, "sites": [["Er", "4c", 0.0012, 0.25, 0.1903], ["Rh", "4c", 0.3467, 0.25, 0.9321], ["Si", "4c", 0.2044, 0.25, 0.6057]]}}, "measured": ["The measured magnetic order is antiferromagnetic, at 2 K, by magnetic measurements (Debnath et al., Journal of Applied Physics, 2016). The calculation holds the 4f electrons of Er in the core, and so leaves out their moments.", "The measured Néel temperature is about 8.5 K, by magnetic measurements (Debnath et al., Journal of Applied Physics, 2016). The calculation holds the 4f electrons of Er in the core, and so leaves out their moments.", "A real order can be non-collinear, or repeat over a longer distance than any of the few arrangements that are calculated."], "notes_on_the_results": {"notes": ["Learned potentials relaxed some other structures of this formula and put them higher, and DFT didn't calculate them. The nearest are in space groups P-62m and P2_13, and are estimated to lie about 130 and 140 meV per atom higher.", "The relaxed crystal is itself among the listed phases, one from the Materials Project, and the Materials Project or the COD lists a sample in its space group.", "No lower state came from starting with parallel or opposed spins."]}, "run_times": {"relaxation_and_ground_state": ["The learned potential PET-OMat, first guess at the structure, which DFT may not use (12 atoms): 9 s on 4 vCPUs (AMD EPYC).", "Our DFT code, r²SCAN single point, 8 runs (12 atoms): from 8 s (160 k-points, light settings) to 32 s (160 k-points, spin-polarised, light settings) on 4 vCPUs (AMD EPYC), summing to 2.6 min.", "Our DFT code, r²SCAN single point, 4 runs: from 9 s (12 atoms, 450 k-points) to 20 s (24 atoms, 96 k-points, spin-polarised, light settings) on 16 vCPUs (AMD EPYC), summing to 55 s.", "Our DFT code, r²SCAN relaxation (12 atoms, 200 k-points, 6 steps): 12 s on 16 vCPUs (AMD EPYC).", "Our DFT code, r²SCAN single point with band energies (12 atoms, 224 k-points, bands at 204 k-points): 14 s on 16 vCPUs (AMD EPYC).", "Together these used 33 vCPU-minutes."]}}